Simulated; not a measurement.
{"formula": "Rb3KAg2Sb2", "space_group": "Pm", "property": "electric field gradients and quadrupole couplings", "method": {"name": "r²SCAN+rVV10", "program": "dft", "known_error": "In our tests on 74 crystals, 83 quadrupole couplings of various elements lay typically 10% from the measured ones, and within 25% four times in five, though small ones can be far off."}, "notes": ["The gradients are for atoms at rest. Vzz is the tensor's principal value of largest size. A coupling is the size of eQVzz/h, for the isotope's tabulated quadrupole moment Q (Stone, IAEA, INDC(NDS)-0833, 2021). A site's number counts its element's sites in the structure's order.", "Spin–orbit coupling is left out, which can move the gradients at and beside Sb. In our tests it moved some heavy elements' by next to nothing, and Bi's in Bi₂Se₃ by over half.", "The remaining notes are on the crystal's structure and ground state.", "The gap in r²SCAN+rVV10 is typically 20 to 30% too narrow, by our tests."], "caution": "Some of these results are doubtful; see the notes after them.", "structure": {"cell": {"a": 6.672, "b": 6.372, "c": 6.99, "beta": 104.3}, "sites": [["Rb", "1a", 0, 0, 0], ["Rb", "1a", 0.3501, 0, 0.6661], ["Rb", "1b", 0.0669, 0.5, 0.3547], ["K", "1b", 0.7202, 0.5, 0.6869], ["Ag", "2c", 0.5327, 0.249, 0.1811], ["Sb", "1a", 0.7885, 0, 0.4436], ["Sb", "1b", 0.2852, 0.5, 0.9138]], "relaxed_in": "r²SCAN+rVV10", "starting_structure": "a calculated one from the Open Quantum Materials Database"}, "values": {"sites": {"Rb1": {"Vzz_1e21_V_per_m2": -2.72, "asymmetry": 0.16, "isotope": "87Rb", "quadrupole_coupling_size_MHz": 8.79, "highest_NQR_line_MHz": 4.42}, "Rb2": {"Vzz_1e21_V_per_m2": -2.07, "asymmetry": 0.68, "isotope": "87Rb", "quadrupole_coupling_size_MHz": 6.67, "highest_NQR_line_MHz": 3.58}, "Rb3": {"Vzz_1e21_V_per_m2": -2.72, "asymmetry": 0.19, "isotope": "87Rb", "quadrupole_coupling_size_MHz": 8.78, "highest_NQR_line_MHz": 4.42}, "K": {"Vzz_1e21_V_per_m2": -0.7, "asymmetry": 0.88, "isotope": "39K", "quadrupole_coupling_size_MHz": 1.02, "highest_NQR_line_MHz": 0.574}, "Ag": {"Vzz_1e21_V_per_m2": -18.9, "asymmetry": 0.1}, "Sb1": {"Vzz_1e21_V_per_m2": -10.5, "asymmetry": 0.46, "Vzz_axis": "at 89° to its shortest bond (to Ag)", "isotope": "121Sb", "quadrupole_coupling_size_MHz": 138, "highest_NQR_line_MHz": 40.0}, "Sb2": {"Vzz_1e21_V_per_m2": 8.09, "asymmetry": 0.91, "Vzz_axis": "at 37° to its shortest bond (to Ag)", "isotope": "121Sb", "quadrupole_coupling_size_MHz": 106, "highest_NQR_line_MHz": 28.5}}}, "ground_state": {"method": "r²SCAN+rVV10", "program": "dft", "energy_above_hull_meV_per_atom": 3, "magnetic_order": "none"}, "notes_on_the_results": {"notes": ["By Löwdin's projections, Sb1's p orbital along the axis of Vzz holds 1.64 electrons, and the two across it 1.46 each on average; Sb2's p orbital along the axis of Vzz holds 1.43 electrons, and the two across it 1.56 each on average. These counts move charge from anions to cations, so they compare only between sites with like neighbours, and to about 0.03 electron. In our tests an imbalance of under 0.2 electron followed the gradient poorly.", "Where the asymmetry is near 1, Vzz's sign and axis say little."]}, "run_times": {"this_property": ["r²SCAN+rVV10 single point with electric field gradients (8 atoms, 150 k-points): 63 s on 4 vCPUs (Intel Xeon).", "r²SCAN+rVV10 single point (8 atoms, 150 k-points): 82 s on 4 vCPUs (Intel Xeon).", "Together these used 9.7 vCPU-minutes."]}}